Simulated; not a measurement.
{"formula": "YPtCu4", "space_group": "F-43m", "property": "electric field gradients and quadrupole couplings", "method": {"name": "r²SCAN", "program": "dft", "known_error": "In our tests on 74 crystals, 83 quadrupole couplings of various elements lay typically 10% from the measured ones, and within 25% four times in five, though small ones can be far off."}, "notes": ["The gradients are for atoms at rest. Vzz is the tensor's principal value of largest size. A coupling is the size of eQVzz/h, for the isotope's tabulated quadrupole moment Q (Stone, IAEA, INDC(NDS)-0833, 2021).", "Spin–orbit coupling is left out, which can move the gradients at and beside Pt. In our tests it moved some heavy elements' by next to nothing, and Bi's in Bi₂Se₃ by over half."], "values": {"sites": {"Y": {"Vzz_1e21_V_per_m2": 0.0}, "Pt": {"Vzz_1e21_V_per_m2": 0.0}, "Cu": {"Vzz_1e21_V_per_m2": -2.39, "asymmetry": 0.0, "Vzz_axis": "along ⟨111⟩", "isotope": "63Cu", "quadrupole_coupling_size_MHz": 12.7, "highest_NQR_line_MHz": 6.35}}}, "structure": {"cell": {"a": 7}, "sites": [["Y", "4a", 0, 0, 0], ["Pt", "4c", 0.25, 0.25, 0.25], ["Cu", "16e", 0.624, 0.624, 0.624]], "relaxed_in": "r²SCAN", "starting_structure": "a calculated one from the Alexandria database"}, "ground_state": {"method": "r²SCAN", "program": "dft", "energy_above_hull_meV_per_atom": 38, "magnetic_order": "none"}, "notes_on_the_results": {"notes": ["Among the atoms of Cu, Vzz lies along 4 different directions.", "By Löwdin's projections, Cu's d orbitals hold 9.75 electrons, and dxy + dx²−y² − (dxz + dyz)/2 − dz² is +0.01, with z along the axis of Vzz. These counts move charge from anions to cations, so they compare only between sites with like neighbours, and to about 0.03 electron. A positive imbalance makes Vzz more positive, but uneven p orbitals, which aren't counted, often outweigh it."]}, "run_times": {"this_property": ["r²SCAN single point with electric field gradients, 2 runs (6 atoms): 16 s (13×13×13 k-mesh) and 26 s (17×17×17 k-mesh) on 4 vCPUs (AMD EPYC).", "r²SCAN single point (6 atoms, 1,024 k-points): 12 s on 4 vCPUs (AMD EPYC).", "Together these used 3.6 vCPU-minutes."]}}